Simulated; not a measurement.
{"formula": "PtS2", "space_group": "R-3m", "property": "phonon spectrum", "method": {"name": "harmonic phonons by finite displacements in r²SCAN+rVV10", "program": "The DFT code for the forces and phonopy 4.13 for the interpolation, with our own scripts for the force constants and sums", "known_error": "In our tests of r²SCAN on insulators without moments, the highest optical frequency at Γ, without any longitudinal shift, was typically 1.3% from the measured one (91 crystals) and the entropy at 298 K 1.2% (62), with nine in ten within about 6 and 4%, but one soft polar mode was 30% too low."}, "notes": ["The force constants are from frozen waves at 8 distinct wavevectors, on a superlattice that is at least 13 Å across.", "The LO–TO splitting is from Born charges and ε∞ found by perturbation theory with r²SCAN.", "The sums over the modes are given whether or not the crystal survives to each temperature, and leave out anharmonicity and thermal expansion.", "An instability between the calculated wavevectors could be missed, as could a weak one to a uniform strain.", "The Debye temperature is that of a Debye spectrum with the same mean frequency, and can lie far from the usual one, which rests on the sound waves.", "Wavevectors q are in the reciprocal axes of the conventional cell.", "The values leave out spin–orbit coupling.", "The remaining notes are on the crystal's structure and ground state.", "The gap in r²SCAN+rVV10 is typically 20 to 30% too narrow, by our tests."], "caution": "Some of these results are doubtful; see the notes after them.", "values": {"has_imaginary_modes": false, "highest_frequency_cm-1": 365, "optical_frequencies_at_gamma_cm-1": [301, 301, 317, 317, 327, 346], "frequencies_at_zone_boundary_cm-1": {"q = (0, 0, 3/2)": [21, 21, 43, 300, 300, 318, 318, 335, 340], "q = (0, 1/2, 1)": [105, 135, 201, 280, 286, 321, 322, 329, 355], "q = (1/2, 0, 1/2)": [112, 133, 200, 285, 289, 314, 321, 333, 351]}, "dispersion_cm-1": {"(ζ, 0, 0)": {"ζ = 0": [0, 0, 0, 301, 301, 317, 327, 332, 346], "ζ = 3/8*": [96, 118, 181, 288, 294, 313, 320, 330, 358], "ζ = 3/4": [58, 85, 130, 296, 307, 310, 314, 335, 359], "ζ = 9/8*": [34, 43, 70, 300, 303, 314, 320, 333, 350], "ζ = 3/2": [105, 135, 201, 280, 286, 321, 322, 329, 355]}, "(ζ, ζ, 0)": {"ζ = 0": [0, 0, 0, 301, 301, 317, 327, 332, 346], "ζ = 1/6*": [63, 103, 144, 296, 304, 311, 322, 325, 361], "ζ = 1/4": [99, 150, 183, 290, 304, 306, 311, 329, 361], "ζ = 1/3*": [110, 179, 179, 293, 294, 301, 317, 328, 365], "ζ = 1/2": [105, 135, 201, 280, 286, 321, 322, 329, 355]}, "(0, 0, ζ)": {"ζ = 0": [0, 0, 0, 301, 301, 317, 317, 327, 346], "ζ = 3/8*": [8, 8, 16, 301, 301, 317, 317, 328, 345], "ζ = 3/4*": [15, 15, 30, 300, 300, 318, 318, 330, 344], "ζ = 9/8*": [20, 20, 40, 300, 300, 318, 318, 333, 341], "ζ = 3/2": [21, 21, 43, 300, 300, 318, 318, 335, 340]}}, "density_of_states": {"bin_width_cm-1": 20, "percent_of_modes": [0, 2, 3, 3, 5, 6, 4, 3, 3, 5, 0, 0, 0, 0, 15, 25, 16, 6, 5]}, "mean_frequency_cm-1": 251, "mean_frequency_by_element_cm-1": {"Pt": 154, "S": 299}, "debye_temperature_of_the_mean_frequency_K": 482, "widest_gap_cm-1": 79, "branch_groups": [{"branches": 3, "range_cm-1": [0, 201], "kinetic_energy_percent": {"Pt": 82, "S": 18}}, {"branches": 6, "range_cm-1": [280, 365], "kinetic_energy_percent": {"S": 91}}], "zero_point_energy_meV_per_atom": 46.7, "vibrational_free_energy_meV_per_atom": {"50 K": 46, "100 K": 44, "200 K": 31, "298 K": 10, "600 K": -97, "1000 K": -297}, "vibrational_entropy_J_per_K_mol_atoms": {"50 K": 2.4, "100 K": 7.0, "200 K": 17.1, "298 K": 25.2, "600 K": 41.4, "1000 K": 53.9}, "isochoric_heat_capacity_J_per_K_mol_atoms": {"50 K": 4.0, "100 K": 10.2, "200 K": 18.7, "298 K": 21.8, "600 K": 24.1, "1000 K": 24.6}, "isochoric_specific_heat_at_298_K_J_per_g_K": 0.252, "mean_on_site_force_constant_N_per_m": {"Pt": 357, "S": 178}, "rms_displacement_along_one_axis_at_298_K_Å": null, "rms_displacement_along_one_axis_at_0_K_Å": null, "rms_displacement_by_axis_at_298_K_Å": null}, "measured": ["Measured on PtS2 (P-3m1): heat capacity 66.9 J/(mol K) (298 K).", "Measured on PtS2 (P-3m1): heat capacity 15.748 cal/(mol K) (298 K).", "Measured on PtS2 (P-3m1): heat capacity 65.91 J/(mol K) (298.15 K, evaluated compilation).", "Measured on PtS2 (P-3m1): highest zone-centre phonon 343 cm⁻¹ (film, Raman).", "Measured on PtS2 (P-3m1): standard entropy 74.73 J/(mol K) (298 K).", "Measured on PtS2 (P-3m1): standard entropy 74.68 J/(mol K) (298 K)."], "structure": {"cell": {"a": 3.529, "c": 16.569}, "sites": [["Pt", "3a", 0, 0, 0], ["S", "6c", 0, 0, 0.2583]], "relaxed_in": "r²SCAN+rVV10", "starting_structure": "a calculated one from the Open Quantum Materials Database"}, "ground_state": {"method": "r²SCAN+rVV10", "program": "dft", "energy_above_hull_meV_per_atom": 9, "magnetic_order": "none"}, "notes_on_the_results": {"notes": ["No mode is imaginary at the wavevectors that were calculated. Between them the interpolation dips to 4i cm⁻¹ in a few modes, which is probably its own error.", "The optical frequencies at Γ are without the shift of the longitudinal modes, which takes none above the highest.", "The zone's boundary is listed only where a wave doubles the cell. The softest mode there has 76% of its kinetic energy on Pt and 24% on S, and moves the atoms mostly perpendicular to c.", "The displacements are unsettled and may be far off, and the sums at 50 to 200 K are less sure than the rest, since they rest on the longest waves, which the interpolation makes too soft.", "The dispersion's lines are in the reciprocal axes of the conventional cell, and run from Γ up to the wave that doubles the primitive cell. A point with * is interpolated, which is least sure for the lowest branches, and can make a real mode imaginary. At ζ = 0 the longitudinal modes have their shift for that direction. Here the interpolation may well make the lowest modes too soft.", "The remaining notes are on the crystal's structure and ground state.", "The crystal lies 9 meV per atom above another structure of this formula, a measured one (COD 1541044) in space group P-3m1."]}, "run_times": {"this_property": ["r²SCAN+rVV10 single point, 16 runs: from 7 s (3 atoms, 512 k-points) to 19 s (6 atoms, 256 k-points) on 4 vCPUs (AMD EPYC), summing to 4.0 min.", "r²SCAN+rVV10 single point, 12 runs (12 atoms, 128 k-points): 9 to 16 s each on 16 vCPUs (AMD EPYC), summing to 2.3 min.", "r²SCAN DFPT permittivity and Born charges with their ground state (3 atoms, 392 k-points, further k-points of its own for the field's response): 21 s on 4 vCPUs (AMD EPYC).", "phonopy, phonon spectrum and thermal properties from given force constants (3 atoms): 2 s on 4 vCPUs (AMD EPYC).", "phonopy, phonon density of states from given force constants (3 atoms): 1 s on 4 vCPUs (AMD EPYC).", "phonopy, phonon dispersion from given force constants (3 atoms): 1 s on 4 vCPUs (AMD EPYC).", "Together these used 54 vCPU-minutes."]}}